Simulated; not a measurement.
{"formula": "Na2SrMnI6", "space_group": "R3", "property": "magnetic ordering temperature, exchange couplings and magnons", "method": {"name": "r²SCAN+U+rVV10 (U = 1.7 eV on Mn) fit to collinear orders' energies, with a classical Monte Carlo", "program": "The DFT code and UppASD 6.0.2", "known_error": "On oxides and fluorides with a U it was mostly too low, and came within a quarter of the measured ordering temperature for 7 of 9 in our first test but only 1 of 11 in a second, where it gave 0.1 to 2 times the measured one, and it was far too high for a ferromagnetic iodide."}, "notes": ["These values belong to the calculated collinear order, which may well not be the real one, and another order would have others.", "The couplings are from the energies of collinear orders, with the relaxed crystal held. 10 runs were made, in cells of up to 40 atoms. The k-meshes have 8 to 18 points.", "The Curie–Weiss temperature is much rougher than an ordering temperature, and can have the wrong sign where couplings compete.", "With the same couplings, quantum spins S would have mean-field and Curie–Weiss temperatures (S + 1)/S times as large as these classical ones.", "With a U the couplings and magnons may still be too strong. Classical spins order too low, which can hide that in the temperature.", "The values leave out spin–orbit coupling.", "The remaining notes are on the crystal's structure and ground state.", "In our tests on five chlorides and bromides, the gap in r²SCAN with a U was up to 1.5 eV too narrow.", "With spin–orbit coupling a gap in r²SCAN+U+rVV10 is usually too narrow, so it needn't be nearer the real one than the gap without.", "r²SCAN+U+rVV10 can choose the wrong magnetic order, or give one to a crystal that really has none."], "caution": "Some of these results are doubtful; see the notes after them.", "values": {"neel_temperature_K": null}, "structure": {"cell": {"a": 7.802, "c": 21.355}, "sites": [["Na", "3a", 0, 0, 0], ["Na", "3a", 0, 0, 0.4944], ["Sr", "3a", 0, 0, 0.1869], ["Mn", "3a", 0, 0, 0.6834], ["I", "9b", 0.0108, 0.3599, 0.4243], ["I", "9b", 0.0323, 0.6642, 0.2655]], "relaxed_in": "r²SCAN+U+rVV10 (U = 1.7 eV on Mn)", "starting_structure": "a calculated one from the Alexandria database"}, "ground_state": {"method": "r²SCAN+U+rVV10", "program": "dft", "energy_above_hull_meV_per_atom": 48, "magnetic_order": "antiferromagnetic", "kind_of_order_is_decided_in_this_method": false}, "notes_on_the_results": {"notes": ["The fit is too poor for any of the figures below to be given as a value. Such a misfit comes from couplings of more than two spins, from orbitals that are filled differently in different orders, or from longer couplings than could be fitted.", "They are fitted to E = −Σ J e·e over pairs of unit vectors, so a positive J favours parallel spins. There are 2 couplings, out to 8.4 Å, which take in those of longer bonds. Of the couplings, 1 is too small to tell from none, and taken as none. The fit misses the energies by 0.06 meV per spin, where those energies span 0.66 meV per spin. The spins are Mn 5.0 μB, by the orders' net moments.", "The chief couplings in meV, each with the first atom's number of such neighbours and how their spins lie: Mn–Mn −0.10 (6 at 8.42 Å, opposed).", "All of one atom's couplings add up to: Mn +0.58 meV. In such a sum each counts as positive where it favours this order. In the model, parallel spins lie 0.58 meV per spin above this order, with the structure held.", "In the model this order is stable against every small turn, so no spiral, canting or other order lies lower.", "In a classical Monte Carlo (UppASD) it orders at 1.6 K, against 2.2 K in mean field. The order's stiffness depends on distant couplings, which stand in for all longer ones, so the Monte Carlo's figure is rough. The Curie–Weiss temperature is −2.2 K for these classical spins.", "Magnons, by UppASD's linear spin-wave theory without anisotropy: their band is 0.23 meV wide, and long waves travel at 0.25 km/s in the fastest direction and 0.11 in the slowest. But the long waves depend too much on distant couplings for that to be given as a value.", "The remaining notes are on the crystal's structure and ground state.", "The magnetic order is undecided, since the lowest states are too close to rank with confidence. The spins lie 7.8 Å or more apart and hardly couple, so they would be paramagnetic at all but the lowest temperatures.", "The gap depends on the order: in r²SCAN+U+rVV10 and on the same k-points, another state, with a net moment of 5.0 μB per formula unit, has a gap that is 0.06 eV narrower.", "The ground state's band edges weren't searched for again with spin–orbit coupling, so its gap with that may be too wide."]}, "run_times": {"this_property": ["r²SCAN+U+rVV10 single point, 10 runs (spin-polarised): from 15 s (20 atoms, 16 k-points) to 2.5 min (40 atoms, 12 k-points) on 16 vCPUs (Intel Xeon), summing to 8.1 min.", "UppASD, classical Heisenberg Monte Carlo temperature scan with the model's ground state and spin waves (2 spins and 6 couplings per cell, supercells of some thousands of spins): 23 s on 16 vCPUs (AMD EPYC).", "Together these used 2.3 vCPU-hours."]}}